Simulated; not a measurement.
{"formula": "HfFePdAl", "space_group": "F-43m", "property": "altermagnetism and spin splitting", "method": {"name": "r²SCAN", "program": "dft", "known_error": "Its classing of a given order agreed with a second analysis for all 137 antiferromagnets in our tests, so it is as sure as the calculated order and structure."}, "notes": ["The values leave out spin–orbit coupling.", "The remaining notes are on the crystal's structure and ground state.", "r²SCAN puts the magnetic metals Cr, Fe and Co too low in energy beside many of their compounds, so one that has been made can seem unstable, most of all where that element is among its competing phases.", "r²SCAN can give a metal moments that are too large, or that the real one lacks, and can choose the wrong order."], "caution": "The crystal's structure or ground state is in some doubt; see the notes after the results.", "structure": {"cell": {"a": 6.245}, "sites": [["Hf", "4a", 0, 0, 0], ["Fe", "4c", 0.25, 0.25, 0.25], ["Pd", "4d", 0.75, 0.75, 0.75], ["Al", "4b", 0.5, 0.5, 0.5]], "relaxed_in": "r²SCAN", "starting_structure": "a calculated one from the Open Quantum Materials Database"}, "values": {"is_altermagnet": false, "largest_spin_moment_within_a_sphere_μB": 1.9}, "ground_state": {"method": "r²SCAN", "program": "dft", "energy_above_hull_meV_per_atom": 101, "magnetic_order": "antiferromagnetic"}, "notes_on_the_results": {"notes": ["In the calculated order, spins are opposed in 2/3 of the Fe–Fe pairs at 4.42 Å and in none at 6.25 Å. The real crystal's pattern can be another.", "It isn't an altermagnet, since a translation takes one spin's atoms to the other's, which makes the two spins' bands the same at every k-point. None of the orders that were searched is one.", "The remaining notes are on the crystal's structure and ground state.", "In its magnetic order, a distortion strains the crystal by up to 0.2%, which is averaged out in the structure that is given."]}}